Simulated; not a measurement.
{"material": "amorphous SiO₂/largely crystalline HfO₂ with an oxide layer of 50% Nb and 50% Sn", "family": "dipole layers between amorphous silica and largely crystalline hafnia", "design": {"dopant": "Sn", "codopant": "Nb", "share": 50}, "added_cations_1e14_per_cm2": {"Nb": 3.63, "Sn": 3.63}, "method": "Learned potentials made this structure. NEP89 quenched the two films, and PET-MAD relaxed them, and then, with every mass set to 25 u, melted the middle of the stack at 5000 K, held it at 3200 K for 4.5 ps, cooled it to 1400 K in 9 ps and then to 100 K, and relaxed it. r²SCAN at 500 eV (PAW, Γ point, dipole correction) then relaxed it for up to 12 steps, towards 0.12 eV/Å. Atoms tagged 0 stayed where the potentials put them, and those tagged 2 moved as one body. The undoped stacks' and crystalline oxides' values were calculated beforehand in the DFT code, with the same PAW files. A threshold shift is the vacuum step of a blank, which is the same stack with a layer of HfO₂, less this stack's.", "check_against_measurements": "This method missed its check: for six elements, differences between mean shifts were 0.32 V off, where 0.25 was allowed and predicting no change gives 0.44. That supports a large change's direction, and not its size. The other quantities are unchecked. No measured shift was compared for Nb. No measured shift was compared for Sn.", "limits": "There is no silicon channel, gate metal or fixed charge, and the layer was put at the interface by hand. The potentials have no explicit long-range electrostatics. PET-MAD's energies favour large dipoles more than r²SCAN's do, so it probably exaggerates differences between layers. The slab's free faces can set its gap. The melt's height is fixed by an assumed volume for each oxide, which the added thickness mostly repeats.", "note": "This is one small glass. Its step scatters from glass to glass by 0.6 to 1.2 V, depending on the layer, so only the mean of many is a prediction. A state's shares are as the DFT code divides it among the atoms, and another division would give other shares.", "zero_of_the_shifts": "The blank only adds HfO₂ to HfO₂, which should shift nothing, yet its vacuum step lies 0.26 ± 0.05 V from that of the stack with no layer, for an unknown cause. So the zero of these shifts is unsure by about that much, and those from the blank were mostly more negative than the measured ones. This layer's mean shift is negative from the blank and positive from the stack with no layer, so the calculation doesn't show which way it moves a threshold.", "threshold_shift_of_all_cells_V": {"mean": -0.095, "standard_error": 0.073, "cells": 119, "mean_from_the_stack_with_no_layer": 0.182}, "r2SCAN": {"vacuum_step_hafnia_less_silica_eV": -2.492, "slab_gap_eV": 2.455, "highest_filled_state_shares": {"O": 0.96, "Si": 0.03, "Hf": 0.0, "Nb": 0.0, "Sn": 0.01}, "lowest_empty_state_shares": {"O": 0.45, "Si": 0.02, "Hf": 0.01, "Nb": 0.13, "Sn": 0.38}, "threshold_shift_V": 0.106, "largest_force_left_eV_per_angstrom": 1.181, "dopants": {"Nb": {"effective_coordination_number": 4.53, "oxygen_bond_angstrom": 1.915, "share_of_its_oxygens_on_Si": 0.16, "share_of_its_oxygens_on_Hf": 0.74}, "Sn": {"effective_coordination_number": 4.74, "oxygen_bond_angstrom": 2.009, "share_of_its_oxygens_on_Si": 0.53, "share_of_its_oxygens_on_Hf": 0.47}}, "Si_O_Si_bridges": 39, "oxygens_on_one_Si": 18, "O_O_bonds": 0}, "structure_from_the_learned_potentials": {"cell_angstrom": [10.5, 10.5, 30.0], "elements": "O Si Si Si O O O Si O O O Si Si O Si O Si Si Si O Si O O Si O O O Si Si O O O O O Si O O Si O O Si O O O O Si O O Si O O O O Si O Si O O O Si Si O O Si O O O O O O O O Hf O O Hf O O O O Hf O O Hf Hf O Hf O O O Hf O Hf O O O O O Hf O Hf O O O Hf O O Hf O O Hf Hf O O Hf O O O O Hf Hf O O O O Hf O Hf O O Hf O O O Hf O O O Hf O Hf O O Hf Nb O O O O O Sn Nb O Sn O O O O O Nb O O O O Nb O O Sn O Sn", "tags": "11100011111001000110111001011001110001011000001100101011000001110010000121212211121221122211111221212111221211112122221122111122221211222222112111111111111111111111111111", "positions_angstrom": [[2.357, 2.165, 11.209], [3.139, 3.542, 11.481], [6.272, 7.574, 9.475], [1.159, 3.825, 6.235], [6.919, 7.622, 6.251], [6.469, 1.469, 6.472], [10.341, 4.175, 10.183], [9.116, 3.824, 11.194], [9.696, 0.334, 13.39], [7.775, 0.813, 11.564], [8.65, 8.449, 12.656], [8.874, 3.632, 6.561], [10.361, 4.846, 8.736], [3.928, 0.082, 11.438], [3.841, 4.795, 6.039], [1.033, 4.197, 7.822], [7.846, 0.888, 7.15], [8.282, 1.353, 10.113], [4.209, 9.386, 10.349], [4.77, 3.497, 5.64], [4.642, 4.068, 14.082], [9.85, 0.998, 10.132], [3.711, 7.999, 11.001], [8.081, 8.376, 7.135], [1.217, 0.791, 8.472], [5.182, 6.37, 16.674], [1.856, 8.238, 7.653], [3.88, 7.114, 17.264], [0.482, 10.485, 9.651], [8.982, 2.022, 6.854], [10.392, 9.069, 9.105], [4.204, 3.342, 12.686], [2.097, 4.69, 11.875], [8.61, 5.185, 11.868], [2.26, 1.358, 7.369], [3.602, 4.779, 7.638], [3.718, 9.927, 8.862], [8.616, 1.482, 12.839], [2.317, 4.683, 5.447], [8.077, 2.977, 10.225], [2.425, 0.655, 11.802], [7.567, 8.204, 8.694], [1.594, 2.268, 6.22], [10.159, 4.002, 5.609], [4.715, 6.122, 5.717], [6.066, 3.047, 6.523], [2.532, 6.713, 16.526], [5.751, 9.055, 9.987], [0.318, 7.854, 8.128], [0.245, 6.421, 8.902], [10.022, 8.524, 14.864], [8.157, 9.908, 6.594], [0.701, 6.901, 12.13], [4.162, 3.597, 8.581], [9.533, 2.746, 12.356], [1.802, 5.954, 12.878], [7.372, 3.883, 5.999], [3.384, 2.216, 8.182], [7.768, 0.681, 8.735], [3.17, 9.232, 7.486], [5.41, 7.195, 6.727], [3.98, 3.936, 10.135], [6.247, 6.656, 10.812], [9.026, 9.384, 13.922], [5.585, 6.609, 8.242], [2.811, 0.039, 6.593], [1.442, 10.212, 10.914], [9.612, 7.793, 7.008], [8.996, 4.578, 7.883], [4.389, 8.449, 6.795], [5.712, 3.369, 8.095], [3.222, 6.602, 13.236], [4.151, 0.022, 24.125], [2.107, 10.077, 18.725], [5.624, 0.023, 22.74], [3.029, 10.415, 20.456], [2.859, 8.78, 24.497], [8.144, 7.021, 22.545], [4.33, 4.194, 20.217], [9.356, 8.65, 20.501], [0.11, 5.36, 18.944], [8.147, 3.522, 22.546], [1.102, 7.194, 19.107], [4.152, 3.522, 24.127], [6.736, 5.275, 23.031], [1.202, 2.828, 15.425], [9.409, 7.22, 16.425], [5.619, 7.024, 22.737], [0.052, 1.772, 24.548], [0.052, 8.774, 24.55], [8.332, 10.288, 16.787], [1.708, 5.204, 20.761], [5.613, 5.103, 19.056], [4.677, 0.204, 19.298], [5.469, 2.909, 14.903], [2.898, 0.023, 22.539], [5.299, 8.771, 24.553], [1.634, 8.872, 20.943], [9.403, 3.522, 24.128], [7.222, 4.699, 16.1], [1.485, 5.277, 23.026], [4.087, 8.538, 20.509], [7.552, 7.941, 16.458], [2.053, 1.719, 20.854], [1.489, 1.774, 23.024], [0.368, 7.026, 22.735], [6.864, 5.22, 20.89], [6.739, 1.772, 23.033], [7.682, 1.691, 16.972], [9.916, 3.38, 19.518], [8.128, 7.014, 20.315], [6.559, 6.618, 15.216], [5.623, 3.524, 22.74], [9.035, 6.658, 18.516], [1.488, 8.775, 23.023], [0.372, 0.024, 22.734], [0.05, 5.274, 24.55], [5.297, 5.274, 24.553], [1.788, 4.334, 18.208], [2.594, 3.438, 19.861], [9.401, 7.023, 24.127], [8.15, 0.016, 22.547], [4.298, 8.708, 17.533], [10.459, 5.512, 16.844], [8.564, 6.317, 14.669], [8.197, 10.456, 20.366], [2.896, 3.525, 22.543], [9.406, 0.02, 24.126], [8.11, 5.275, 24.501], [8.112, 1.775, 24.502], [0.313, 9.202, 19.152], [2.856, 5.279, 24.496], [6.852, 8.854, 20.921], [3.154, 2.047, 18.313], [6.737, 8.773, 23.03], [2.892, 7.032, 22.541], [0.371, 3.525, 22.735], [2.86, 1.776, 24.496], [4.148, 7.025, 24.126], [5.3, 1.772, 24.553], [2.644, 7.058, 20.371], [3.838, 6.449, 18.817], [8.11, 8.772, 24.503], [1.761, 4.857, 16.029], [8.321, 3.649, 20.369], [7.486, 1.856, 20.836], [5.603, 5.33, 13.69], [7.536, 1.904, 13.917], [7.354, 3.932, 18.811], [6.423, 7.028, 19.124], [5.608, 8.857, 19.189], [6.505, 3.114, 16.567], [5.871, 7.88, 13.834], [4.938, 7.01, 12.338], [0.979, 5.522, 14.232], [7.271, 9.918, 18.591], [5.163, 0.853, 16.465], [9.802, 0.415, 19.392], [9.857, 8.976, 17.436], [1.023, 1.083, 15.05], [9.36, 5.415, 20.687], [3.429, 4.42, 15.051], [5.144, 3.7, 17.661], [2.379, 0.288, 16.074], [3.673, 0.52, 17.483], [10.026, 0.675, 16.041], [7.769, 9.946, 14.853], [5.801, 0.725, 14.168], [2.001, 0.694, 13.352], [9.438, 6.634, 12.934]]}, "structure_after_r2SCAN": {"cell_angstrom": [10.5, 10.5, 30.0], "elements": "O Si Si Si O O O Si O O O Si Si O Si O Si Si Si O Si O O Si O O O Si Si O O O O O Si O O Si O O Si O O O O Si O O Si O O O O Si O Si O O O Si Si O O Si O O O O O O O O Hf O O Hf O O O O Hf O O Hf Hf O Hf O O O Hf O Hf O O O O O Hf O Hf O O O Hf O O Hf O O Hf Hf O O Hf O O O O Hf Hf O O O O Hf O Hf O O Hf O O O Hf O O O Hf O Hf O O Hf Nb O O O O O Sn Nb O Sn O O O O O Nb O O O O Nb O O Sn O Sn", "tags": "11100011111001000110111001011001110001011000001100101011000001110010000121212211121221122211111221212111221211112122221122111122221211222222112111111111111111111111111111", "positions_angstrom": [[2.415, 2.068, 11.186], [3.226, 3.419, 11.487], [6.282, 7.542, 9.452], [1.159, 3.825, 6.235], [6.919, 7.622, 6.251], [6.469, 1.469, 6.472], [10.401, 4.142, 10.172], [9.132, 3.802, 11.109], [9.687, 0.275, 13.289], [7.772, 0.783, 11.506], [8.578, 8.469, 12.384], [8.874, 3.632, 6.561], [10.361, 4.846, 8.736], [3.964, -0.03, 11.478], [3.841, 4.795, 6.039], [1.033, 4.197, 7.822], [7.846, 0.888, 7.15], [8.311, 1.337, 10.067], [4.2, 9.338, 10.313], [4.77, 3.497, 5.64], [4.718, 3.869, 14.057], [9.874, 0.978, 10.163], [3.625, 7.933, 10.882], [8.081, 8.376, 7.135], [1.217, 0.791, 8.472], [5.137, 6.327, 16.398], [1.856, 8.238, 7.653], [3.799, 6.861, 17.081], [0.497, 10.47, 9.631], [8.982, 2.022, 6.854], [10.392, 9.069, 9.105], [4.317, 3.124, 12.671], [2.178, 4.538, 11.944], [8.556, 5.168, 11.704], [2.26, 1.358, 7.369], [3.602, 4.779, 7.638], [3.718, 9.927, 8.862], [8.669, 1.455, 12.692], [2.317, 4.683, 5.447], [8.096, 2.95, 10.173], [2.462, 0.559, 11.758], [7.567, 8.204, 8.694], [1.594, 2.268, 6.22], [10.159, 4.002, 5.609], [4.715, 6.122, 5.717], [6.066, 3.047, 6.523], [2.438, 6.445, 16.402], [5.745, 8.993, 10.021], [0.318, 7.854, 8.128], [0.245, 6.421, 8.902], [9.934, 8.354, 14.574], [8.157, 9.908, 6.594], [0.716, 6.758, 12.043], [4.162, 3.597, 8.581], [9.564, 2.742, 12.295], [1.798, 5.838, 12.848], [7.372, 3.883, 5.999], [3.384, 2.216, 8.182], [7.768, 0.681, 8.735], [3.17, 9.232, 7.486], [5.41, 7.195, 6.727], [4.018, 3.906, 10.155], [6.235, 6.594, 10.787], [8.965, 9.307, 13.71], [5.585, 6.609, 8.242], [2.811, 0.039, 6.593], [1.468, 10.142, 10.876], [9.612, 7.793, 7.008], [8.996, 4.578, 7.883], [4.389, 8.449, 6.795], [5.712, 3.369, 8.095], [3.202, 6.542, 13.201], [4.116, -0.282, 23.917], [2.009, 9.847, 18.538], [5.589, -0.28, 22.532], [2.974, 10.126, 20.275], [2.824, 8.476, 24.29], [8.109, 6.718, 22.338], [4.281, 3.857, 20.043], [9.347, 8.416, 20.308], [0.077, 5.064, 18.76], [8.112, 3.219, 22.339], [1.092, 6.875, 18.906], [4.117, 3.219, 23.92], [6.701, 4.972, 22.824], [1.086, 2.608, 15.29], [9.415, 6.841, 16.129], [5.584, 6.72, 22.53], [0.018, 1.468, 24.34], [0.017, 8.47, 24.343], [8.499, 9.827, 16.831], [1.671, 4.891, 20.553], [5.531, 4.885, 18.994], [4.582, -0.069, 19.096], [5.637, 2.824, 15.007], [2.863, -0.28, 22.332], [5.264, 8.468, 24.346], [1.59, 8.568, 20.716], [9.368, 3.219, 23.921], [7.43, 4.81, 16.119], [1.45, 4.973, 22.818], [4.038, 8.24, 20.342], [7.661, 7.841, 16.312], [1.973, 1.406, 20.617], [1.454, 1.471, 22.817], [0.333, 6.722, 22.528], [6.857, 4.909, 20.674], [6.704, 1.469, 22.826], [7.357, 1.351, 16.607], [9.854, 3.036, 19.346], [8.114, 6.741, 20.12], [6.504, 6.605, 14.974], [5.588, 3.22, 22.533], [9.016, 6.412, 18.338], [1.453, 8.472, 22.816], [0.338, -0.279, 22.527], [0.015, 4.97, 24.343], [5.262, 4.97, 24.346], [1.747, 4.03, 18.036], [2.542, 3.122, 19.652], [9.366, 6.72, 23.92], [8.115, -0.287, 22.34], [4.118, 8.46, 17.43], [10.383, 5.144, 16.697], [8.483, 6.218, 14.357], [8.135, 10.13, 20.141], [2.861, 3.222, 22.336], [9.371, -0.283, 23.919], [8.075, 4.972, 24.294], [8.078, 1.472, 24.295], [0.305, 8.815, 18.915], [2.821, 4.975, 24.289], [6.823, 8.584, 20.707], [3.154, 1.749, 18.02], [6.702, 8.47, 22.823], [2.857, 6.729, 22.334], [0.336, 3.222, 22.528], [2.825, 1.472, 24.289], [4.114, 6.721, 23.918], [5.265, 1.469, 24.346], [2.61, 6.752, 20.2], [3.819, 6.159, 18.635], [8.075, 8.469, 24.296], [1.74, 4.571, 15.874], [8.298, 3.349, 20.218], [7.503, 1.55, 20.596], [5.599, 5.187, 13.689], [7.624, 1.951, 13.784], [7.28, 3.601, 18.584], [6.378, 6.77, 18.964], [5.51, 8.58, 19.012], [6.72, 3.282, 16.704], [5.809, 7.846, 13.644], [4.833, 6.962, 12.181], [0.974, 5.408, 14.198], [7.121, 9.646, 18.407], [4.874, 0.241, 15.931], [9.491, -0.058, 18.694], [10.085, 8.505, 17.105], [0.874, 0.884, 14.874], [9.325, 5.114, 20.491], [3.44, 4.128, 14.971], [5.068, 3.753, 17.379], [2.112, -0.015, 15.968], [3.494, 0.155, 17.237], [9.883, 0.462, 15.902], [7.704, 9.817, 14.694], [6.382, 0.85, 14.868], [1.986, 0.565, 13.3], [9.376, 6.669, 12.649]]}, "run_times": ["melt and quench of 2 cells with the learned potential PET-MAD, 64 runs (170 atoms): 2,131 to 8,545 s each on 4 vCPUs (AMD EPYC, Intel Xeon).", "r²SCAN relaxation, 128 runs (170 atoms): 104 to 881 s each on 16 vCPUs (AMD EPYC, Intel Xeon).", "HSE06 single point, 3 runs (170 atoms): 659 to 1,040 s each on 16 vCPUs (AMD EPYC, Intel Xeon)."]}